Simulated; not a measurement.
{"series": "Competing phases: rutile TiO₂ with 4 Zn for Ti and 8 M for Ti in 12 formula units, in the lowest arrangement found, stress-free", "what_changes": "M", "about": "These values are gathered from the members' own records, and the series may have further members that aren't given here. A pair of members is compared in the methods that have both. The methods disagree on it if two put it in opposite orders, each by more than any stated margin, and it's otherwise too close to tell if one is within that margin. Signs are counted likewise. A percentage is null where the mean size is within the margin. Agreement between methods doesn't show that they're right.", "quantities": [{"quantity": "the anatase phase's energy over the rutile one's, in meV per formula unit", "methods_and_checks": ["DFT in VASP at 0 K, in small ordered cells, from structures that the learned potential PET-MAD proposed. Each functional has its own relaxations, but for HSE06, which is on the r²SCAN+rVV10 structures. Of the checks against measurements that bear on such cells, r²SCAN+rVV10 passed none and missed 1, as the members' records say. A doped cell is one arrangement in one shape of cell, either of which can decide the sign of a change. Every method here puts undoped anatase, brookite and α-PbO₂-type TiO₂ below rutile, though all three are measured to lie above it."], "members": [{"member": "Sb", "note": "As the cell repeats, its added Sb and Zn atoms form an endless network of sites under 4.7 Å apart.", "r²SCAN+rVV10": 392.7, "PBEsol": 301.8, "LDA": 358.1, "HSE06": 296.8}, {"member": "Ta", "note": "As the cell repeats, its added Ta and Zn atoms form an endless network of sites under 4.7 Å apart.", "r²SCAN+rVV10": 137.0, "PBEsol": 65.2, "LDA": 106.7, "HSE06": 29.4}], "agreement": {"margin": 1.5, "all methods": {"on_each_member's_sign": {"agree": 2, "disagree": 0}, "on_each_pair's_order": {"agree": 1, "disagree": 0}}, "PBEsol against r²SCAN+rVV10": {"on_each_member's_sign": {"agree": 2, "disagree": 0}, "on_each_pair's_order": {"agree": 1, "disagree": 0}, "mean_difference": -81.3, "mean_absolute_difference_as_percent_of_the_mean_size": 30.7, "mean_absolute_difference_in_changes_between_members_as_percent_of_their_mean_size": 7.5}, "LDA against r²SCAN+rVV10": {"on_each_member's_sign": {"agree": 2, "disagree": 0}, "on_each_pair's_order": {"agree": 1, "disagree": 0}, "mean_difference": -32.4, "mean_absolute_difference_as_percent_of_the_mean_size": 12.3, "mean_absolute_difference_in_changes_between_members_as_percent_of_their_mean_size": 1.7}, "HSE06 against r²SCAN+rVV10": {"on_each_member's_sign": {"agree": 2, "disagree": 0}, "on_each_pair's_order": {"agree": 1, "disagree": 0}, "mean_difference": -102.0, "mean_absolute_difference_as_percent_of_the_mean_size": 38.4, "mean_absolute_difference_in_changes_between_members_as_percent_of_their_mean_size": 4.6}}}, {"quantity": "the α-PbO₂-type phase's energy over the rutile one's, in meV per formula unit", "methods_and_checks": ["DFT in VASP at 0 K, in small ordered cells, from structures that the learned potential PET-MAD proposed. Each functional has its own relaxations, but for HSE06, which is on the r²SCAN+rVV10 structures. Of the checks against measurements that bear on such cells, r²SCAN+rVV10 passed none and missed 1, as the members' records say. A doped cell is one arrangement in one shape of cell, either of which can decide the sign of a change. Every method here puts undoped anatase, brookite and α-PbO₂-type TiO₂ below rutile, though all three are measured to lie above it."], "members": [{"member": "Sb", "note": "As the cell repeats, its added Sb and Zn atoms form an endless network of sites under 4.7 Å apart.", "r²SCAN+rVV10": 161.9, "PBEsol": 148.7, "LDA": 155.6, "HSE06": 172.7}, {"member": "Ta", "note": "As the cell repeats, its added Ta and Zn atoms form an endless network of sites under 4.7 Å apart.", "r²SCAN+rVV10": 20.3, "PBEsol": 24.0, "LDA": 19.1, "HSE06": 31.6}], "agreement": {"margin": 1.5, "all methods": {"on_each_member's_sign": {"agree": 2, "disagree": 0}, "on_each_pair's_order": {"agree": 1, "disagree": 0}}, "PBEsol against r²SCAN+rVV10": {"on_each_member's_sign": {"agree": 2, "disagree": 0}, "on_each_pair's_order": {"agree": 1, "disagree": 0}, "mean_difference": -4.75, "mean_absolute_difference_as_percent_of_the_mean_size": 9.3, "mean_absolute_difference_in_changes_between_members_as_percent_of_their_mean_size": 11.9}, "LDA against r²SCAN+rVV10": {"on_each_member's_sign": {"agree": 2, "disagree": 0}, "on_each_pair's_order": {"agree": 1, "disagree": 0}, "mean_difference": -3.75, "mean_absolute_difference_as_percent_of_the_mean_size": 4.1, "mean_absolute_difference_in_changes_between_members_as_percent_of_their_mean_size": 3.6}, "HSE06 against r²SCAN+rVV10": {"on_each_member's_sign": {"agree": 2, "disagree": 0}, "on_each_pair's_order": {"agree": 1, "disagree": 0}, "mean_difference": 11.0, "mean_absolute_difference_as_percent_of_the_mean_size": 12.1, "mean_absolute_difference_in_changes_between_members_as_percent_of_their_mean_size": 0.4}}}]}